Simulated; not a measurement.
{"formula": "Na5InS4", "space_group": "P2_1/m", "property": "elastic stiffness", "method": {"name": "r²SCAN, from the stresses under strains of about 1% with the atoms relaxed, at 0 K", "program": "dft", "known_error": "In our tests of r²SCAN on semiconductors and insulators without moments, the bulk modulus was typically 6% from the measured one (167 crystals), and the shear modulus 4%, mostly too high (57)."}, "notes": ["The constants are the independent ones, in Voigt's notation, with x along a and y in the plane of a and b.", "The first three moduli are a polycrystal's, as Hill's means of Reuss's and Voigt's bounds, and they give the sound speeds and the Debye temperature. The hydrostatic bulk modulus is a single crystal's, in the limit of zero pressure. The minimum conductivity is Cahill's estimate of what vibrations alone would carry in the same solid fully disordered, at high temperature, and isn't the crystal's.", "An elastically stable crystal can still have unstable vibrations.", "The remaining notes are on the crystal's structure and ground state.", "The gap in r²SCAN is typically 20 to 30% too narrow, by our tests."], "caution": "Some of these results are doubtful; see the notes after them.", "structure": {"cell": {"a": 6.77, "b": 8.768, "c": 7.821, "beta": 91.11}, "sites": [["Na", "2a", 0, 0, 0], ["Na", "2e", 0.0261, 0.25, 0.4726], ["Na", "2e", 0.331, 0.25, 0.8393], ["Na", "4f", 0.3436, 0.5202, 0.335], ["In", "2e", 0.6391, 0.25, 0.1765], ["S", "2e", 0.2714, 0.25, 0.1788], ["S", "2e", 0.7596, 0.25, 0.8798], ["S", "4f", 0.233, 0.5187, 0.6716]], "relaxed_in": "r²SCAN", "starting_structure": "a calculated one from the Materials Project"}, "values": {"bulk_modulus_GPa": 26.9, "shear_modulus_GPa": 11.6, "young_modulus_GPa": 30.5, "poisson_ratio": 0.31, "elastically_stable": true, "elastic_constants_GPa": {"C11": 32.7, "C12": 16.5, "C13": 15.4, "C22": 51.6, "C23": 28.4, "C33": 49.5, "C44": 8.7, "C55": 17.1, "C66": 18.5, "C15": 1.3, "C25": -6.7, "C35": 9.3, "C46": -6.0}, "density_g_per_cm3": 2.56, "hydrostatic_bulk_modulus_GPa": 25.5, "bulk_modulus_bounds_GPa": [25.5, 28.3], "shear_modulus_bounds_GPa": [9.5, 13.8], "universal_anisotropy_index": 2.4, "bulk_over_shear_modulus": 2.31, "young_moduli_along_x_y_z_GPa": [26.2, 24.4, 23.0], "linear_compressibilities_along_x_y_z_per_TPa": [23.0, 5.09, 11.2], "longitudinal_sound_speed_km_per_s": 4.07, "transverse_sound_speed_km_per_s": 2.13, "mean_sound_speed_km_per_s": 2.38, "debye_temperature_K": 249, "minimum_lattice_thermal_conductivity_W_per_m_K": 0.57}, "ground_state": {"method": "r²SCAN", "program": "dft", "energy_above_hull_meV_per_atom": 0, "magnetic_order": "none"}, "notes_on_the_results": {"notes": ["The crystal is so anisotropic that its polycrystal's shear modulus, and what follows from that, is only a rough guide."]}, "run_times": {"this_property": ["r²SCAN relaxation in a fixed cell for the elastic constants, 9 runs (20 atoms, 54 k-points): from 15 s (3 steps) to 33 s (4 steps) on 16 vCPUs (AMD EPYC), summing to 3.5 min."]}}